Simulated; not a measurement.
{"formula": "MgZnSe2", "space_group": "P-4m2", "property": "Seebeck coefficient against doping and temperature", "of": {"carriers": "electrons"}, "method": {"name": "Boltzmann equation at a constant relaxation time, on r²SCAN's bands with spin–orbit coupling and without rVV10", "program": "The DFT code and BoltzTraP2 26.3.1"}, "notes": ["BoltzTraP2 interpolated the bands from 153 k-points that symmetry leaves distinct, and misses further points near the edges by about 1 meV.", "Each mass is that of one parabolic band with as many electrons and the same conductivity or Seebeck coefficient.", "The values without an axis are for grains of all orientations side by side.", "While one sign of carrier conducts, the coefficient depends on how the relaxation time changes with energy, and not on its length. The second set of values has scattering in proportion to the density of states, which in doped crystals missed measurements by more, nearly always falling short, and sometimes had the wrong sign.", "The highest power factor is sought among the dopings of 10¹⁷ to 10²¹ per cm³ that give the coefficient the carriers' own sign, and leave the Fermi level within 0.5 eV of the gap.", "Doping only moves the Fermi level in the static crystal's bands, which is crude at 10²¹ per cm³. Phonon drag and polarons are left out, and whether the crystal can be so doped or so heated isn't calculated.", "The remaining notes are on the crystal's structure and ground state.", "The gap in r²SCAN+rVV10 is typically 20 to 30% too narrow, by our tests."], "caution": "Some of these results are doubtful; see the notes after them.", "structure": {"cell": {"a": 4.08, "c": 5.817}, "sites": [["Mg", "1a", 0, 0, 0], ["Zn", "1c", 0.5, 0.5, 0.5], ["Se", "2g", 0, 0.5, 0.2629]], "relaxed_in": "r²SCAN+rVV10", "starting_structure": "an ordered model of a disordered alloy, made by putting other elements into a structure from the Materials Project or the Crystallography Open Database and relaxing it with the learned potential PET-OMat"}, "values": {"net_doping_per_cm3": [1e+18, 1e+19, 1e+20, 1e+21], "seebeck_coefficient_microvolt_per_K": {"300 K": [-271, -105, -27, null], "600 K": [-362, -176, -55, null], "900 K": [-417, -226, -82, null]}, "seebeck_coefficient_with_scattering_by_density_of_states_microvolt_per_K": {"300 K": [-222, -70, -10, null], "600 K": [-308, -129, -21, null], "900 K": [-359, -171, -35, null]}, "seebeck_coefficient_by_axis_microvolt_per_K": {"a": {"300 K": [-272, -105, -27, null], "600 K": [-362, -176, -55, null], "900 K": [-417, -226, -82, null]}, "c": {"300 K": [-271, -105, -28, null], "600 K": [-362, -177, -55, null], "900 K": [-417, -226, -82, null]}}, "conductivity_over_relaxation_time_1e18_per_ohm_m_s": {"300 K": [0.15, 1.5, 12, null], "600 K": [0.15, 1.4, 11, null], "900 K": [0.14, 1.3, 11, null]}, "conductivity_over_relaxation_time_by_axis_1e18_per_ohm_m_s": {"a": {"300 K": [0.16, 1.5, 12, null], "600 K": [0.15, 1.4, 12, null], "900 K": [0.14, 1.4, 11, null]}, "c": {"300 K": [0.15, 1.4, 11, null], "600 K": [0.14, 1.4, 11, null], "900 K": [0.13, 1.3, 11, null]}}, "fermi_level_above_the_conduction_band_bottom_eV": {"300 K": [-0.01, 0.09, 0.38, null], "600 K": [-0.08, 0.06, 0.37, null], "900 K": [-0.18, 0.02, 0.36, null]}, "conductivity_mass_in_electron_masses": {"300 K": [0.18, 0.19, 0.24, null], "600 K": [0.19, 0.2, 0.25, null], "900 K": [0.21, 0.21, 0.25, null]}, "seebeck_mass_in_electron_masses": {"300 K": [0.17, 0.18, 0.2, null], "600 K": [0.18, 0.18, 0.2, null], "900 K": [0.18, 0.19, 0.2, null]}, "highest_power_factor_over_relaxation_time_1e10_W_per_m_K2_s": {"300 K": 1.7, "600 K": 4.6, "900 K": 8.2}, "doping_at_that_power_factor_per_cm3": {"300 K": 6e+18, "600 K": 2e+19, "900 K": 4e+19}, "seebeck_coefficient_at_that_power_factor_microvolt_per_K": {"300 K": -136, "600 K": -135, "900 K": -136}, "gap_of_these_bands_eV": 2.36}, "ground_state": {"method": "r²SCAN+rVV10", "program": "dft", "energy_above_hull_meV_per_atom": 30, "magnetic_order": "none"}, "notes_on_the_results": {"notes": ["The bands have a gap of 2.36 eV, against a gap of 2.48 eV without spin–orbit coupling.", "Within 0.3 eV of their bottom, the conduction bands have minima at Γ (one valley).", "A null Seebeck coefficient at one doping is where the Fermi level would lie over 0.5 eV beyond the gap, which wasn't calculated.", "The remaining notes are on the crystal's structure and ground state.", "Another structure of this formula, one from Alexandria in space group Pna2_1, lies 6 meV per atom below the crystal."], "on_the_method": {"known_error": "In our only tests with gaps over 1 eV in r²SCAN, on three oxides and TiCoSb, whose gaps reach 2.2 eV, it fell short of all 14 measured coefficients, typically by a third."}}, "run_times": {"this_property": ["r²SCAN single point, 2 runs (4 atoms): 5 s (96 k-points) and 6 s (392 k-points) on 4 vCPUs (AMD EPYC).", "r²SCAN single point with band energies, 2 runs (4 atoms, 96 k-points): 4 s (bands at 3 k-points) and 8 s (bands at 78 k-points) on 4 vCPUs (AMD EPYC).", "r²SCAN+SOC single point with band energies, 4 runs (4 atoms, 96 k-points): from 10 s (bands at 3 k-points) to 23 s (bands at 80 k-points) on 4 vCPUs (AMD EPYC), summing to 57 s.", "BoltzTraP2, band interpolation and Boltzmann transport (4 atoms, 12 bands, 153 irreducible k-points): 17 s on 4 vCPUs (AMD EPYC).", "BoltzTraP2, band interpolation and search for valleys (4 atoms, 12 bands, 153 irreducible k-points): 17 s on 4 vCPUs (AMD EPYC).", "Together these used 7.6 vCPU-minutes."]}}